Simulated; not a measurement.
{"formula": "Co3Ni12Pt", "space_group": "P4/mmm", "property": "plasma frequency and Fermi velocity", "method": {"name": "r²SCAN", "program": "The DFT code and BoltzTraP2 26.3.1", "known_error": "In our tests on 28 metals, its plasma frequencies missed the measured ones by 13% in the median and were mostly too high, most of all in the magnets Fe and FeSn, at 1.7 and 2.6 times the measured."}, "notes": ["BoltzTraP2 interpolated the bands from 4914 irreducible k-points. The sums over the Fermi surface are at 300 K, without spin–orbit coupling. The plasma frequency is Drude's, unscreened. All electrons are taken to have one mean free path λ, which isn't calculated. Correlations that make electrons heavier are left out.", "These are the figures of the magnetic order that is given, and can change much with that order.", "The remaining notes are on the crystal's structure and ground state.", "r²SCAN puts the magnetic metals Cr, Fe and Co too low in energy beside many of their compounds, so one that has been made can seem unstable, most of all where that element is among its competing phases.", "r²SCAN can give a metal moments that are too large, or that the real one lacks, and can choose the wrong order."], "values": {"plasma_frequency_eV": 5.81, "rms_fermi_velocity_1e5_m_per_s": 3.66, "resistivity_times_mean_free_path_1e-16_ohm_m2": 7.5, "lowest_plasma_frequency_eV": 5.76, "highest_plasma_frequency_eV": 5.83, "resistivity_times_mean_free_path_along_best_axis_1e-16_ohm_m2": 7.35, "resistivity_times_mean_free_path_along_worst_axis_1e-16_ohm_m2": 7.84, "spin_polarisation_of_current_percent": 53}, "structure": {"cell": {"a": 3.568, "c": 13.775}, "sites": [["Co", "1a", 0, 0, 0], ["Co", "2g", 0, 0, 0.2448], ["Ni", "1c", 0.5, 0.5, 0], ["Ni", "1d", 0.5, 0.5, 0.5], ["Ni", "2h", 0.5, 0.5, 0.2447], ["Ni", "4i", 0, 0.5, 0.1222], ["Ni", "4i", 0, 0.5, 0.3657], ["Pt", "1b", 0, 0, 0.5]], "relaxed_in": "r²SCAN", "starting_structure": "a calculated one from the Alexandria database"}, "ground_state": {"method": "r²SCAN", "program": "dft", "energy_above_hull_meV_per_atom": 22, "magnetic_order": "ferromagnetic"}, "notes_on_the_results": {"notes": ["The plasma frequency is 5.83 eV in the ab plane and 5.76 along c, with a root mean square of 5.81.", "The resistivity times λ is 7.35 × 10⁻¹⁶ Ω m² in the ab plane and 7.84 along c, with a harmonic mean of 7.50.", "The mean plasma frequency is 5.08 eV for the majority spin and 2.80 eV for the minority spin, which add in squares. In these sums the two spins have 0.15 and 0.91 states per eV and atom, with root-mean-square velocities of 8.62 and 1.90 × 10⁵ m/s. With one relaxation time, the current's spin polarisation is 53%, in favour of the majority spin."]}, "run_times": {"this_property": ["r²SCAN single point with band energies, 48 runs (16 atoms, 1,352 k-points, spin-polarised): from 41 s (bands at 57 k-points) to 4.3 min (bands at 234 k-points) on 16 vCPUs, summing to 93 min.", "BoltzTraP2, band interpolation and Boltzmann transport, 5 runs (16 atoms, 41 bands): from 48 s (57 irreducible k-points) to 83 s (1,890 irreducible k-points) on 4 vCPUs (Intel Xeon), summing to 5.4 min.", "BoltzTraP2, band interpolation and Boltzmann transport (16 atoms, 41 bands, 4,914 irreducible k-points): 2.9 min on 32 vCPUs (AMD EPYC).", "Together these used 27 vCPU-hours."]}}